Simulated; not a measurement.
{"film": "amorphous In–Si–Zn oxide (In:Si:Zn = 3:1:2)", "defect": "a proton", "series": "Protons in whole cells of amorphous oxides, from film to film", "method": "Plane-wave PAW DFT in our DFT code, at the one k-point (¼, ¼, ¼) and at the film's own fixed lattice. r²SCAN found the structures, with the middle of a smooth cutoff at 330 eV in the searches and then at 540 eV. HSE06, DD-PBE0 and HISS are single points at those structures, at 510 eV. DD-PBE0 has 1/ε∞ = 0.282 of exact exchange, by the film's calculated ε∞, and HISS is a double range-separated hybrid. An even number of electrons was relaxed without spin, and then tested for a lower magnetic state in r²SCAN, but not in the hybrids. \"HSE06, relaxed\" has each structure converged again in HSE06. The search alone was at the k-point (½, ½, ½). A site is named by the metals about its O in the perfect film. The proton was relaxed from three starts on every O, and from more on the lower ones, with no anneal of the film. The hydride was relaxed in holes throughout the cell, and again about the lowest. A minimum or a hop wasn't kept if its atoms that move over 0.5 Å are 20 or more, and form a chain across the cell, and so join their own images. A glass can relax for good when it's disturbed. So at low or limiting minima the defect was undone and the film relaxed, and any gain of over 0.05 eV was added back there, and at each minimum that is nearer to that film than to the first. That test can miss a gain, so a low site may still owe some of its depth to one. It can also find a gain that a form hadn't taken, which puts that form too high. At −1, H was also searched throughout the cell as a hydroxyl beside two electrons that metals trap, mostly by drawing two metals together as the O between them made way, or by making room for a lone pair on any Sn, Sb or Ge. That search was at (¼, ¼, ¼), and passed over any form whose undoing left the glass itself lower. Each such form has its own correction for images. It had no hops, so how fast it arises is unknown. Hops between those minima were then tried in rounds, the likeliest to carry the flow first, by nudged elastic bands or from guessed saddles, and each saddle was converged and relaxed down both sides. It gets the lesser of their gains, and lies no lower than either. A converged elastic band also joins its own ends, at its top, and a low one that failed to was run longer, with twice the images. A band can step over a narrow saddle or a gain, or pass through a minimum or a hop that spans the cell, and so may join its ends too low. The search paired only minima whose O lie within 3.5 Å in the perfect film, and tried at most two hops between two O. But the film can shift two O together, so a last stage also allowed pairs whose O lie further apart, and any hop that was guessed to be low. It tried those that were likely to lower the way across, in up to six rounds. The long-range barrier is the top of the lowest way that was found from a site to its own periodic image, over the cell's lowest site, without the zero-point energy. The diffusivity D is that of one defect in equilibrium on the whole periodic network, as the mean of three axes. The search aims at the lowest way in any direction, so D is often that of one channel, which repeats from cell to cell. Rates are from harmonic transition-state theory with quantum modes and no thermal expansion, times Skodje and Truhlar's tunnelling factor for a parabolic barrier. A prefactor is one saddle's rate divided by exp(−barrier/kT), so it includes the zero-point energy, which the barrier leaves out. Every method's rate has r²SCAN's prefactor, in which any other mode within 15 cm⁻¹ of zero counts as 15. The modes are the whole cell's, at the search's settings. A site's share of the time includes its vibrations' free energy, and a rate from the lowest site counts only for that site's share. Only the sites and saddles that matter most were converged at 540 eV, and have their own hybrids and modes. The rest keep the search's energies, moved as those moved on average, though a hybrid can reorder them by a few tenths of an eV. A step's free energy is never taken as lower than that of either end. Where unconverged minima more than halved D in that way, the weightiest were converged too. A missed hop would make D too low, and a missed deeper site too high. A real film also has rarer and deeper sites than one cell, and other defects that trap, so fewer defects should move more slowly there. A formation energy has the Fermi level at the same method's conduction edge, with the atoms at rest, counts O from ½O₂ and H from ½H₂, and has Kumagai and Oba's correction for a charge's images, as the mean over the cell's converged structures at that charge. The level is the Fermi level at which the lowest forms that were found at the two charges tie, wherever they lie in the cell. It's counted from that edge, so one in the gap is negative. D at the edge is for the Fermi level at the conduction edge, if the proton freely becomes the cell's lowest hydride or, where that was searched, its lowest hydroxyl beside two trapped electrons, which are assumed not to move. It counts H's own three modes in each. A hydride can in fact hop, which may raise it by several decades where the (+1/−1) level is in the gap, while a lower form at −1 would lower it. A metal counts as bonded to O and to H within 2.65 and 2.45 Å for In, 2.15 and 1.95 Å for Si and 2.5 and 2.25 Å for Zn. A bond to O is broken or made if it passes that by 0.15 Å on both sides.", "film's_making": "The film is modelled by 6 cubic and periodic cells of 145 atoms, with no surface and no hydrogen of their own. They're fully oxidised (In at +3, Si at +4, Zn at +2), so no cation dopes them, and they have no carriers. A learned potential cooled each from a melt, at 30 K/ps from 1,900 to 700 K, at no pressure. Its cations began mixed at random, and cells so small can't show whether they would separate. r²SCAN relaxed the cells to zero pressure, though a cube keeps a shear stress, mostly of 1 to 2 GPa, and aged them: it put a vacancy (neutral, and +2) or a proton at each O, or a hydride beside each metal atom, relaxed, undid that and relaxed again, and kept forms that were over 0.04 eV lower with no O–O or metal–metal bond. A wider search can still find lower ones. A sputtered or ALD film isn't made so, and its structure may differ.", "known_errors": "The following tests are of the same methods in amorphous In–Ga–Zn oxides, and not in this film. In six cells of different compositions, r²SCAN's search went on with more starts at every O and about 70% more hops, but within its limits on which minima it pairs. That moved the barrier by at most 0.04 eV (3%), and D at 300 °C by at most 0.4 of a decade. An anneal by a learned potential, of 32 ps at up to 900 K, then led to a deeper site in two, by 0.12 and 0.18 eV (9 and 15% of the barrier, and about a decade in D), or in all six, by up to 0.5, if changes that span the cell count. In 14 cells the lowest site and the two weightiest saddles were converged again in a cell eight times as large, in r²SCAN at the lower cutoff and with no new search. The heights of 27 saddles moved by 0.12 eV (root mean square; 9% of the mean barrier), and by up to 0.3, while 1 didn't converge. None of those cells was of lowered density. Some of a site's depth in a hybrid may be a gain of the film's that r²SCAN lacks. The remaining tests were of single hops in such films. At the full cutoff and with opposite finite differences, 12 hops' r²SCAN prefactors moved by 0.08 of a decade (root mean square; 20%), but the harmonic approximation itself wasn't tested. At the same structures, 31 r²SCAN barriers differed in VASP by 0.05 eV (root mean square; 6%). Against the RPA at the same structures, 36 barriers of defects with H were on average 12% lower in r²SCAN, and 7 to 8% in HSE06 and DD-PBE0, while HISS's scattered by 12%. For 24 of bare vacancies, the root mean square difference was 5% in HSE06 and DD-PBE0, 10% in r²SCAN and 14% in HISS.", "lab_check": "Nothing that this method gives for defects in this film has been checked against measurements. Against six measured amorphous oxides with Sn or Mg, HSE06's gaps were on average 31% too narrow, and HISS's and DD-PBE0's 12 and 15% off (root mean squares). What follows is of the same method in oxides of In, Ga and Zn alone. For H⁺ in crystalline In₂O₃, HSE06's diffusivity at 450 °C was 6 times the measured one, within our bar of 30 times, but its activation energy was 44% (0.21 eV) too high, which misses our bar of 25%. In amorphous InGaZnO₄, HSE06's diffusivity (a geometric mean of eight cells) was off from four measured ones by a factor of 12 (from the logarithms' root mean square), within the bar of 30, being about 12 times too low at 100 °C and 19 times too high at 400. Its activation energy was 54% (0.44 eV) over the slope through those four, which misses the bar of 25%, and the other methods' were 46 to 68% over. The search was widened after the first comparison, in which HSE06 had a factor of 14 and 61%. The four are from one study, by way of a later paper's figure, of films rich in H whose ratio we took to be 1:1:1, and don't lie on one line: deuterium's slope up to 200 °C is 0.89 eV, and H's from 300 °C is 1.29. In crystalline ZnO, where we set no bar as measured slopes disagree, HSE06's diffusivity at 300 °C was about 85 times two measured ones, which traps may lower. Models of films' anneals and transistors' drift that were built on like calculations have missed their tests against measurements.", "cell": {"name": "cell 4", "atoms": "In30 Si10 Zn20 O85", "side_Å": 12.19, "film's_density_g/cm³": 5.81, "defects_per_cm³": "6e+20"}, "search": "387 relaxations and 364 tried hops (4 of them in the last stage) gave 333 minima and 290 saddles that were kept. Of those, 7 sites and 14 tops were converged at 540 eV and kept, which in r²SCAN at 300 °C have 91% of the defect's time and 78% of the resistance. The main ones are given.", "lowest_sites": [{"site": "O 130 (In3)", "hydrogen": [{"nearest_O_Å": 0.982, "next_O_Å": 1.99, "between_those_O_Å": 2.95, "nearest_O's_metals": "In at 2.10 Å (5 O), In at 2.16 Å (6 O)", "Bader_charge_e": 0.6}], "film's_change": {"furthest_move": "O by 0.70 Å", "move_over_0.5_Å": "1 O and 1 In", "bonds_broken": "1 In–O and 1 Zn–O", "bonds_made": "2 In–O"}, "over_the_lowest_eV": {"r²SCAN": 0.0, "HSE06": 0.0, "DD-PBE0": 0.0, "HISS": 0.0, "HSE06, relaxed": 0.0}, "share_of_the_defect's_time_in_r²SCAN": {"100 °C": "4%", "400 °C": "2%"}}, {"site": "O 73 (SiZn2)", "hydrogen": [{"nearest_O_Å": 1.026, "next_O_Å": 1.47, "between_those_O_Å": 2.49, "nearest_O's_metals": "Si at 1.64 Å (4 O), Zn at 2.00 Å (4 O)", "Bader_charge_e": 0.66}], "film's_change": {"furthest_move": "Zn by 1.67 Å", "move_over_0.5_Å": "1 Zn, 2 O and 1 In", "bonds_broken": "1 In–O and 3 Zn–O", "bonds_made": "1 In–O and 2 Zn–O"}, "over_the_lowest_eV": {"r²SCAN": 0.01, "HSE06": 0.09, "DD-PBE0": 0.12, "HISS": 0.19, "HSE06, relaxed": 0.09}, "share_of_the_defect's_time_in_r²SCAN": {"100 °C": "44%", "400 °C": "18%"}}], "lowest_way_across_in_r²SCAN": {"steps": 15, "sites": "O 99 (InSiZn), O 65 (SiZn2), O 138 (In2Si), O 71 (In2Zn2), O 73 (SiZn2), O 72 (InZn3), O 113 (InZn3), O 99 (InSiZn)"}, "limiting_steps": [{"step": "the proton turns on its O", "top": "a saddle", "sites": ["In2Zn2"], "H_moves_Å": 2.42, "film's_change": {"furthest_move": "In by 0.80 Å", "move_over_0.5_Å": "1 In and 1 O", "bonds_broken": "2 In–O", "bonds_made": "1 In–O"}, "hydrogen": [{"nearest_O_Å": 0.956, "next_O_Å": 2.17, "between_those_O_Å": 2.92, "nearest_O's_metals": "In at 2.11 Å (6 O), In at 2.14 Å (6 O)", "Bader_charge_e": 0.55}], "atoms_within_3.5_Å_of_the_moving_H_xyz": "H 0.00 0.00 0.00; O 0.47 0.62 -0.56; O 0.25 -2.10 0.50; Zn -1.54 -1.55 0.24; O -2.27 0.14 0.67; Zn 1.67 -0.87 1.49; O 0.79 0.64 2.30; In 0.70 2.60 0.10; In 1.49 0.07 -2.35; In -1.24 0.66 2.50; O -1.96 -1.95 -1.59; O -0.99 2.63 1.54; O 0.64 -1.95 -2.69; Zn -1.71 -0.49 -2.88; O -0.33 0.92 -3.28; O 3.23 0.22 1.15; O 2.47 1.94 -1.50", "imaginary_wavenumber_cm⁻¹": 372, "over_the_lowest_site_eV": {"r²SCAN": 1.22, "HSE06": 1.25, "DD-PBE0": 1.25, "HISS": 1.28, "HSE06, relaxed": 1.23}, "prefactor_from_r²SCAN's_lowest_site_THz": {"100 °C": 280.0, "200 °C": 260.0, "300 °C": 250.0, "400 °C": 250.0}, "share_of_the_network's_resistance_in_r²SCAN": {"100 °C": "40%", "400 °C": "32%"}}, {"step": "the proton turns on its O", "top": "a saddle", "sites": ["InSiZn"], "H_moves_Å": 1.01, "film's_change": {"furthest_move": "O by 0.62 Å", "move_over_0.5_Å": "1 O", "bonds_made": "1 Zn–O"}, "hydrogen": [{"nearest_O_Å": 0.991, "next_O_Å": 1.87, "between_those_O_Å": 2.81, "nearest_O's_metals": "Si at 1.74 Å (4 O), Zn at 2.18 Å (4 O), In at 2.34 Å (6 O)", "Bader_charge_e": 0.63}], "atoms_within_3.5_Å_of_the_moving_H_xyz": "H 0.00 0.00 0.00; O 0.77 -0.56 0.27; O -1.47 0.48 -1.06; Si 1.99 -0.38 -0.96; O -0.01 2.23 0.21; Si -1.53 1.83 -0.22; In -0.33 -2.59 0.61; Zn 1.38 -0.54 2.36; O 1.33 -1.04 -2.26; O 2.39 1.18 -0.94; Zn -1.40 -0.90 -2.45; O -2.42 1.62 1.13; O -0.99 -2.66 -1.41; O 0.15 0.66 3.15; O -2.44 -1.61 1.55; O 0.17 -2.17 2.57; O 3.17 -1.31 -0.38", "imaginary_wavenumber_cm⁻¹": 94, "over_the_lowest_site_eV": {"r²SCAN": 1.15, "HSE06": 1.21, "DD-PBE0": 1.23, "HISS": 1.31, "HSE06, relaxed": 1.21}, "prefactor_from_r²SCAN's_lowest_site_THz": {"100 °C": 74.0, "200 °C": 70.0, "300 °C": 67.0, "400 °C": 66.0}, "share_of_the_network's_resistance_in_r²SCAN": {"100 °C": "34%", "400 °C": "14%"}}, {"step": "the proton turns on its O", "top": "a saddle", "sites": ["In3Zn"], "H_moves_Å": 2.41, "film's_change": {"furthest_move": "O by 0.50 Å"}, "hydrogen": [{"nearest_O_Å": 0.966, "next_O_Å": 2.1, "between_those_O_Å": 2.78, "nearest_O's_metals": "Zn at 2.12 Å (4 O), In at 2.19 Å (7 O), In at 2.22 Å (5 O)", "Bader_charge_e": 0.57}], "atoms_within_3.5_Å_of_the_moving_H_xyz": "H 0.00 0.00 0.00; O 0.37 -0.74 0.49; Zn 0.04 -1.26 -1.53; O 0.23 2.03 0.46; O 1.23 0.58 -1.70; In -0.26 0.68 2.06; O -1.74 -0.66 -1.26; In -0.34 1.95 -1.69; Zn 2.15 1.59 -0.09; O -2.29 0.63 1.86; In 0.47 -2.54 1.74; O 0.52 -0.83 3.19; In -2.28 -2.44 -0.18; O 3.08 0.33 1.30; O -1.70 -2.35 1.89", "imaginary_wavenumber_cm⁻¹": 672, "over_the_lowest_site_eV": {"r²SCAN": 1.32, "HSE06": 1.29, "DD-PBE0": 1.28, "HISS": 1.25, "HSE06, relaxed": 1.29}, "prefactor_from_r²SCAN's_lowest_site_THz": {"100 °C": 550.0, "200 °C": 500.0, "300 °C": 480.0, "400 °C": 470.0}, "share_of_the_network's_resistance_in_r²SCAN": {"100 °C": "2%", "400 °C": "9%"}}, {"step": "the film rearranges about the defect", "top": "a saddle", "sites": ["InSiZn"], "H_moves_Å": 1.0, "film's_change": {"furthest_move": "Zn by 1.48 Å", "move_over_0.5_Å": "2 Zn and 2 O", "bonds_broken": "5 Zn–O", "bonds_made": "5 Zn–O"}, "hydrogen": [{"nearest_O_Å": 0.983, "next_O_Å": 1.78, "between_those_O_Å": 2.73, "nearest_O's_metals": "Si at 1.71 Å (4 O), In at 2.32 Å (6 O)", "Bader_charge_e": 0.64}], "atoms_within_3.5_Å_of_the_moving_H_xyz": "H 0.00 0.00 0.00; O 0.47 -0.86 -0.09; O -0.47 1.69 -0.30; Si 1.56 -0.76 -1.40; Si -2.04 1.42 -0.72; O 1.99 0.80 -1.45; O -0.26 0.32 2.69; Zn 1.48 -0.17 2.31; O -2.23 0.19 -1.71; In -0.72 -2.83 0.15; Si 0.03 3.00 0.56; O 0.83 -1.45 -2.65; O -2.87 1.17 0.65; O 1.55 2.65 0.94; Zn 2.95 1.69 -0.02; O 2.80 -1.68 -0.95; O -0.31 -2.69 2.12", "imaginary_wavenumber_cm⁻¹": 54, "over_the_lowest_site_eV": {"r²SCAN": 1.17, "HSE06": 1.24, "DD-PBE0": 1.25, "HISS": 1.29, "HSE06, relaxed": 1.23}, "prefactor_from_r²SCAN's_lowest_site_THz": {"100 °C": 700.0, "200 °C": 660.0, "300 °C": 640.0, "400 °C": 630.0}, "share_of_the_network's_resistance_in_r²SCAN": {"100 °C": "5%", "400 °C": "1%"}, "sets_the_barrier_in": ["r²SCAN"]}, {"step": "the proton turns on its O", "top": "a saddle", "sites": ["In3Zn"], "H_moves_Å": 2.4, "film's_change": {"furthest_move": "O by 0.49 Å"}, "hydrogen": [{"nearest_O_Å": 0.958, "next_O_Å": 2.06, "between_those_O_Å": 2.74, "nearest_O's_metals": "In at 2.10 Å (5 O), In at 2.12 Å (7 O)", "Bader_charge_e": 0.55}], "atoms_within_3.5_Å_of_the_moving_H_xyz": "H 0.00 0.00 0.00; O 0.37 -0.20 0.86; Zn -0.34 -0.67 -1.84; O 0.94 0.97 -1.55; O -1.95 -0.12 -1.02; In -0.48 1.18 2.18; O 0.08 2.59 0.62; Zn 1.91 1.86 0.13; In 0.28 -2.02 1.94; In -0.54 2.44 -1.44; O -0.27 -3.03 0.06; O 1.11 -1.81 -2.25; In -2.44 -1.94 0.03; O 2.46 -2.21 0.56; O -1.88 -1.84 2.10; Zn 2.25 -0.08 -2.52; O 2.92 0.78 1.54; O -2.50 1.13 2.01; O 0.29 -0.29 3.43", "imaginary_wavenumber_cm⁻¹": 533, "over_the_lowest_site_eV": {"r²SCAN": 1.23, "HSE06": 1.16, "DD-PBE0": 1.14, "HISS": 1.06, "HSE06, relaxed": 1.16}, "prefactor_from_r²SCAN's_lowest_site_THz": {"100 °C": 49.0, "200 °C": 53.0, "300 °C": 56.0, "400 °C": 59.0}, "share_of_the_network's_resistance_in_r²SCAN": {"100 °C": "3%", "400 °C": "5%"}, "sets_the_barrier_in": ["HSE06", "DD-PBE0", "HSE06, relaxed"]}, {"step": "the proton moves to another O, with its O–H bond whole at the top", "top": "a saddle", "sites": ["InZn3", "InZn3"], "H_moves_Å": 1.1, "film's_change": {"furthest_move": "O by 1.03 Å", "move_over_0.5_Å": "3 O", "bonds_broken": "1 Zn–O", "bonds_made": "2 Zn–O"}, "hydrogen": [{"nearest_O_Å": 0.988, "next_O_Å": 2.01, "between_those_O_Å": 2.97, "nearest_O's_metals": "Si at 1.68 Å (4 O), In at 2.34 Å (6 O)", "Bader_charge_e": 0.61}], "atoms_within_3.5_Å_of_the_moving_H_xyz": "H 0.00 0.00 0.00; O 0.59 -0.15 0.78; O -1.37 0.79 -1.23; Si 1.47 1.24 1.13; Zn -2.30 0.36 0.46; O 0.85 2.44 0.25; O 0.96 0.14 -2.55; Zn -0.95 -0.55 -2.54; In 0.38 2.09 -1.81; In 1.31 -2.35 1.10; O 0.74 -2.79 -0.89; O -2.05 2.22 0.96; O 2.99 1.02 0.62; O -2.29 -0.41 2.33; Zn 1.84 -1.59 -2.24; O 1.48 1.64 2.69", "imaginary_wavenumber_cm⁻¹": 101, "over_the_lowest_site_eV": {"r²SCAN": 1.06, "HSE06": 1.06, "DD-PBE0": 1.06, "HISS": 1.07, "HSE06, relaxed": 1.07}, "prefactor_from_r²SCAN's_lowest_site_THz": {"100 °C": 15.0, "200 °C": 15.0, "300 °C": 15.0, "400 °C": 15.0}, "share_of_the_network's_resistance_in_r²SCAN": {"100 °C": "0%", "400 °C": "0%"}, "sets_the_barrier_in": ["HISS"]}], "long-range_barrier_eV": {"r²SCAN": 1.17, "HSE06": 1.16, "DD-PBE0": 1.14, "HISS": 1.07, "HSE06, relaxed": 1.16}, "its_range_across_methods": {"eV": 0.1, "percent_of_their_mean": 9}, "that_barrier_plus_the_lowest_site's_formation_energy_eV": {"r²SCAN": 0.1, "HSE06": 0.24, "DD-PBE0": 0.63, "HISS": 0.45, "HSE06, relaxed": 0.28}, "level_(+1/−1)_between_the_lowest_forms,_with_H⁻_alone_at_−1,_from_the_conduction_edge_eV": {"r²SCAN": 0.83, "HSE06": 0.69, "DD-PBE0": 0.26, "HISS": 0.34, "HSE06, relaxed": 0.66}, "that_level_with_the_lower_of_H⁻_and_a_hydroxyl_beside_two_trapped_electrons_eV": {"r²SCAN": 0.69, "HSE06": 0.48, "DD-PBE0": 0.06, "HISS": 0.16, "HSE06, relaxed": 0.45}, "methods_agree_on_that_one's_sign": true, "diffusivity": {"100 °C": {"log10_of_D_in_cm²/s": {"r²SCAN": -17.1, "HSE06": -16.7, "DD-PBE0": -16.5, "HISS": -15.6, "HSE06, relaxed": -16.7}, "range_in_decades": 1.5, "log10_of_D_at_the_edge": "the same", "proton's_over_deuteron's_in_r²SCAN": 1.2}, "200 °C": {"log10_of_D_in_cm²/s": {"r²SCAN": -13.8, "HSE06": -13.4, "DD-PBE0": -13.3, "HISS": -12.7, "HSE06, relaxed": -13.4}, "range_in_decades": 1.1, "log10_of_D_at_the_edge": "the same", "proton's_over_deuteron's_in_r²SCAN": 1.3}, "300 °C": {"log10_of_D_in_cm²/s": {"r²SCAN": -11.6, "HISS": -10.9}, "range_in_decades": 0.8, "log10_of_D_at_the_edge": "the same", "proton's_over_deuteron's_in_r²SCAN": 1.3}, "400 °C": {"log10_of_D_in_cm²/s": {"r²SCAN": -10.1, "HSE06": -9.9, "DD-PBE0": -9.9, "HISS": -9.6, "HSE06, relaxed": -9.9}, "range_in_decades": 0.5, "log10_of_D_at_the_edge": "the same", "proton's_over_deuteron's_in_r²SCAN": 1.3}}, "Arrhenius_fit_of_D": {"activation_energy_eV": {"r²SCAN": 1.16, "HSE06": 1.13, "DD-PBE0": 1.1, "HISS": 1.0, "HSE06, relaxed": 1.13}, "log10_of_D0_in_cm²/s": {"r²SCAN": -1.4, "HSE06": -1.4, "DD-PBE0": -1.6, "HISS": -2.1, "HSE06, relaxed": -1.4}}, "notes": ["The defect was undone at 53 minima of charge +1, and the film gained under 0.05 eV at each."], "run_times": ["rough r²SCAN relaxations of a search, in our DFT code, 59 runs (145 atoms): 32 to 316 s each on 4 vCPUs (AMD EPYC, AMD EPYC 9755, Intel Xeon).", "rough r²SCAN searches for saddles, from guesses or nudged elastic bands, with their descents, in our DFT code, 361 runs (146 atoms): 81 to 2,642 s each on 4 vCPUs (AMD EPYC, AMD EPYC 9755, Intel Xeon).", "r²SCAN relaxation and single point, in our DFT code, 7 runs (146 atoms): 144 to 523 s each on 8 vCPUs (AMD EPYC, Intel Xeon).", "single points in HSE06, DD-PBE0, HISS, with the search for lower states, in our DFT code, 21 runs (146 atoms): 35 to 67 s each on one H100.", "HSE06 relaxation and single point, in our DFT code, 7 runs (146 atoms): 20 to 38 s each on one H100.", "the whole cell's rough r²SCAN force constants, by finite differences, in our DFT code, 21 runs (146 atoms): 92 to 179 s each on one H100.", "r²SCAN saddle search and single point, in our DFT code, 14 runs (146 atoms): 138 to 562 s each on 8 vCPUs (AMD EPYC, Intel Xeon).", "HSE06 saddle search and single point, in our DFT code, 14 runs (146 atoms): 25 to 38 s each on one H100.", "the molecule H₂ in each method, in our DFT code (2 atoms): 59 s on one H200."]}